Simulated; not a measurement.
{"formula": "Ag2CuSiSe4", "space_group": "I-4", "property": "electric field gradients and quadrupole couplings", "method": {"name": "r²SCAN", "program": "dft", "known_error": "In our tests on 74 crystals, 83 quadrupole couplings of various elements lay typically 10% from the measured ones, and within 25% four times in five, though small ones can be far off."}, "notes": ["The gradients are for atoms at rest. Vzz is the tensor's principal value of largest size. A coupling is the size of eQVzz/h, for the isotope's tabulated quadrupole moment Q (Stone, IAEA, INDC(NDS)-0833, 2021). A site's number counts its element's sites in the structure's order."], "caution": "Some of these results are doubtful; see the notes after them.", "values": {"sites": {"Ag1": {"Vzz_1e21_V_per_m2": 0.92, "asymmetry": 0.0}, "Ag2": {"Vzz_1e21_V_per_m2": 5.67, "asymmetry": 0.0}, "Cu": {"Vzz_1e21_V_per_m2": -0.57, "asymmetry": 0.0, "Vzz_axis": "along c", "isotope": "63Cu", "quadrupole_coupling_size_MHz": 3.05, "highest_NQR_line_MHz": 1.53}, "Si": {"Vzz_1e21_V_per_m2": 0.0}, "Se": {"Vzz_1e21_V_per_m2": 22.0, "asymmetry": 0.11}}}, "structure": {"cell": {"a": 5.869, "c": 10.854}, "sites": [["Ag", "2a", 0, 0, 0], ["Ag", "2c", 0, 0.5, 0.25], ["Cu", "2b", 0, 0, 0.5], ["Si", "2d", 0, 0.5, 0.75], ["Se", "8g", 0.2085, 0.2592, 0.6273]], "relaxed_in": "r²SCAN", "starting_structure": "a calculated one from the Alexandria database"}, "ground_state": {"method": "r²SCAN", "program": "dft", "energy_above_hull_meV_per_atom": 24, "magnetic_order": "none"}, "notes_on_the_results": {"notes": ["By Löwdin's projections, Cu's d orbitals hold 9.72 electrons, and dxy + dx²−y² − (dxz + dyz)/2 − dz² is +0.01, with z along the axis of Vzz. These counts move charge from anions to cations, so they compare only between sites with like neighbours, and to about 0.03 electron. A positive imbalance makes Vzz more positive, but uneven p orbitals, which aren't counted, often outweigh it.", "At Si, Vzz is under 0.005 in size, and is counted as zero.", "At Ag1, Ag2 and Se, a coarser mesh of k-points may change the gradient by up to a quarter, or by 0.04 × 10²¹ V/m² where it is small."]}, "run_times": {"this_property": ["r²SCAN single point with electric field gradients, 2 runs (8 atoms): 23 s (972 k-points) and 42 s (2,304 k-points) on 16 vCPUs (AMD EPYC).", "r²SCAN single point (8 atoms, 576 k-points): 54 s on 4 vCPUs (AMD EPYC).", "Together these used 21 vCPU-minutes."]}}